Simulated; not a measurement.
{"formula": "CsCdBr3", "space_group": "Pm-3m", "property": "band gap", "method": {"name": "HSE06, without phonons or spin–orbit coupling, but for the values that name the coupling", "program": "dft", "known_error": "In our tests on 31 oxides and halides of Zn, Cd, Ga, In, Ge, Sn or Sb, HSE06's gap was nearly always narrower than the measured one, by 0.55 eV on average."}, "notes": ["The change that spin–orbit coupling makes to the gap is from HSE06 made self-consistent with it.", "The remaining notes are on the crystal's structure and ground state.", "A real form can lie above another if it is made at high pressure or temperature. DFT can also misrank two forms, as r²SCAN puts rutile above anatase, and hcp Co above bcc."], "caution": "The crystal's structure or ground state is in some doubt; see the notes after the results.", "structure": {"cell": {"a": 5.494}, "sites": [["Cs", "1a", 0, 0, 0], ["Cd", "1b", 0.5, 0.5, 0.5], ["Br", "3c", 0, 0.5, 0.5]], "relaxed_in": "r²SCAN+rVV10", "starting_structure": "a calculated one from the Materials Project"}, "values": {"band_gap_eV": 1.94, "gap_type": "indirect", "valence_top_at": "R", "conduction_bottom_at": "Γ", "least_direct_gap_eV": 2.42, "least_direct_gap_at": "Γ", "band_gap_with_spin_orbit_eV": 1.82, "least_direct_gap_with_spin_orbit_eV": 2.22}, "measured": ["Measured on CsCdBr3 (P63/mmc): optical gap 4.1 eV (experimental value quoted from earlier work)."], "ground_state": {"method": "r²SCAN+rVV10", "program": "dft", "energy_above_hull_meV_per_atom": 18, "band_gap_eV": 1.45, "magnetic_order": "none"}, "notes_on_the_results": {"notes": ["The remaining notes are on the crystal's structure and ground state.", "The crystal lies 18 meV per atom above another structure of this formula, one from the Materials Project in space group P6_3/mmc."]}, "run_times": {"this_property": ["HSE06 single point with band energies (5 atoms, 5×5×5 k-mesh, bands at 2 k-points): 15 s on 16 vCPUs (AMD EPYC).", "r²SCAN+SOC single point with band energies (5 atoms, 32 k-points, with a search for the band edges over many further k-points): 7 s on 16 vCPUs (AMD EPYC).", "HSE06+SOC single point with band energies (5 atoms, 5×5×5 k-mesh, bands at 1 k-point): 1.8 min on 16 vCPUs (AMD EPYC).", "r²SCAN single point, 2 runs (5 atoms): 6 s (54 k-points) and 7 s (256 k-points) on 4 vCPUs (AMD EPYC).", "r²SCAN single point with band energies, 2 runs (5 atoms, 54 k-points): 6 s (bands at 10 k-points) and 7 s (bands at 36 k-points) on 4 vCPUs (AMD EPYC).", "Together these used 37 vCPU-minutes."]}}